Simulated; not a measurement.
{"material": "amorphous SiO₂/largely crystalline HfO₂ with an oxide layer of 75% Ac and 25% Eu", "family": "dipole layers between amorphous silica and largely crystalline hafnia", "design": {"dopant": "Eu", "codopant": "Ac", "share": 75}, "added_cations_1e14_per_cm2": {"Ac": 5.44, "Eu": 1.81}, "method": "Learned potentials made this structure. NEP89 quenched the two films, and PET-MAD relaxed them, and then, with every mass set to 25 u, melted the middle of the stack at 5000 K, held it at 3200 K for 4.5 ps, cooled it to 1400 K in 9 ps and then to 100 K, and relaxed it. r²SCAN in VASP at 420 eV (PAW, Γ point, dipole correction) then relaxed it for up to 12 steps, towards 0.12 eV/Å. Atoms tagged 0 stayed where the potentials put them, and those tagged 2 moved as one body. A threshold shift is the vacuum step of a blank, which is the same stack with a layer of HfO₂, less this stack's. The learned potential is poor for open 4f shells, so it melted Y in place of Eu, and only the DFT relaxation tells the two apart. There Eu is trivalent, with its 4f electrons held in the core, so their levels are left out of the gap. Our DFT code has no PAW file of Eu, Gd or Yb with 4f in the core, so VASP calculated these cells. The undoped ones are our DFT code's.", "check_against_measurements": "This method missed its check: for six elements, differences between mean shifts were 0.32 V off, where 0.25 was allowed and predicting no change gives 0.44. That supports a large change's direction, and not its size. The other quantities are unchecked. No measured shift was compared for Ac. No measured shift was compared for Eu.", "limits": "There is no silicon channel, gate metal or fixed charge, and the layer was put at the interface by hand. The potentials have no explicit long-range electrostatics. PET-MAD's energies favour large dipoles more than r²SCAN's do, so it probably exaggerates differences between layers. The slab's free faces can set its gap. The melt's height is fixed by an assumed volume for each oxide, which the added thickness mostly repeats.", "note": "This is one small glass. Its step scatters from glass to glass by 0.6 to 1.2 V, depending on the layer, so only the mean of many is a prediction. A state's shares are of its weight inside VASP's PAW spheres, and another division would give other shares.", "zero_of_the_shifts": "The blank only adds HfO₂ to HfO₂, which should shift nothing, yet its vacuum step lies 0.26 ± 0.05 V from that of the stack with no layer, for an unknown cause. So the zero of these shifts is unsure by about that much, and those from the blank were mostly more negative than the measured ones.", "threshold_shift_of_all_cells_V": {"mean": -0.591, "standard_error": 0.068, "cells": 127, "mean_from_the_stack_with_no_layer": -0.326}, "r2SCAN": {"vacuum_step_hafnia_less_silica_eV": 0.021, "slab_gap_eV": 3.799, "highest_filled_state_shares": {"O": 0.94, "Si": 0.0, "Hf": 0.05, "Eu": 0.0, "Ac": 0.01}, "lowest_empty_state_shares": {"O": 0.54, "Si": 0.32, "Hf": 0.01, "Eu": 0.04, "Ac": 0.09}, "threshold_shift_V": -1.566, "largest_force_left_eV_per_angstrom": 0.102, "dopants": {"Ac": {"effective_coordination_number": 5.93, "oxygen_bond_angstrom": 2.521, "share_of_its_oxygens_on_Si": 0.41, "share_of_its_oxygens_on_Hf": 0.69}, "Eu": {"effective_coordination_number": 5.17, "oxygen_bond_angstrom": 2.297, "share_of_its_oxygens_on_Si": 0.6, "share_of_its_oxygens_on_Hf": 0.4}}, "Si_O_Si_bridges": 41, "oxygens_on_one_Si": 14, "O_O_bonds": 0}, "structure_from_the_learned_potentials": {"cell_angstrom": [10.5, 10.5, 30.0], "elements": "O Si Si Si O O O Si O O O O O O O Si O O Si Si O O Si O O Si O O Si O Si O Si O Si O O O Si O O O O O Si Si O O O Si O O O O Si O O Si O O O O O Si O Si O Si Si Si O O O O O Hf O Hf O O Hf Hf Hf Hf Hf O O O Hf O O O O Hf O Hf O O O O O O O O O O O O O Hf O Hf Hf O Hf Hf O O O O Hf Hf O O O Hf O O Hf O Hf Hf Hf O O O Hf O O O O Hf O O O Eu Ac Ac O O O O Ac Eu O O Ac Ac O O O O O Ac", "tags": "11101010011010101100010010001110100001111110111101101010100001010011101011112111111121212122222122121222122212212221111121112221112222112212212111111111111111111111", "positions_angstrom": [[6.237, 6.894, 13.79], [6.344, 9.379, 10.606], [3.369, 4.774, 16.291], [6.634, 8.382, 7.604], [8.778, 1.583, 17.206], [3.826, 2.789, 8.919], [8.593, 6.527, 12.694], [9.465, 2.589, 8.371], [0.504, 2.255, 7.908], [10.122, 5.587, 10.651], [4.019, 5.708, 15.106], [0.215, 10.23, 7.865], [2.84, 8.253, 12.597], [9.564, 5.928, 6.184], [6.749, 0.417, 11.059], [0.152, 10.073, 6.23], [4.564, 0.146, 16.313], [6.431, 5.704, 11.426], [8.408, 1.641, 5.935], [4.251, 2.934, 7.379], [5.741, 6.997, 7.605], [0.322, 9.084, 12.771], [5.97, 5.375, 7.526], [7.142, 5.053, 6.463], [1.864, 5.298, 9.211], [5.689, 0.572, 6.197], [8.088, 7.968, 7.06], [10.138, 7.206, 8.494], [0.593, 2.207, 10.741], [1.821, 5.181, 16.608], [5.826, 4.578, 10.457], [8.391, 1.663, 7.569], [2.905, 4.058, 9.734], [6.766, 9.087, 9.046], [2.854, 0.858, 6.242], [1.548, 0.157, 5.57], [4.211, 0.313, 5.527], [1.162, 0.855, 10.082], [9.919, 5.722, 12.268], [9.782, 2.115, 14.61], [6.273, 3.086, 10.906], [9.774, 4.262, 12.985], [4.168, 4.714, 10.54], [4.683, 4.481, 7.08], [7.019, 6.886, 12.395], [3.871, 9.566, 12.237], [4.75, 9.196, 10.905], [9.666, 2.559, 10.011], [3.076, 2.492, 6.317], [9.514, 2.67, 13.144], [3.349, 3.248, 15.74], [6.43, 4.784, 8.962], [1.248, 7.625, 10.539], [9.149, 4.119, 7.975], [0.614, 6.416, 9.621], [2.651, 0.53, 7.852], [8.106, 2.111, 12.574], [9.586, 7.378, 6.961], [9.504, 0.503, 5.536], [8.792, 3.213, 5.536], [6.974, 1.133, 5.346], [3.121, 0.444, 12.075], [6.045, 9.573, 6.691], [6.639, 1.841, 11.863], [5.433, 1.809, 7.233], [8.686, 4.574, 6.481], [0.28, 1.983, 12.31], [1.254, 7.942, 12.16], [7.61, 2.679, 17.052], [1.196, 0.878, 8.486], [1.881, 3.252, 10.767], [10.424, 8.464, 6.064], [7.126, 2.766, 18.679], [1.468, 2.624, 21.042], [2.907, 10.372, 18.652], [8.499, 6.561, 19.244], [10.241, 1.215, 22.839], [3.219, 3.834, 20.576], [5.034, 7.783, 20.998], [8.523, 5.112, 20.756], [7.203, 8.812, 17.137], [10.345, 4.125, 20.492], [10.268, 9.165, 20.563], [6.726, 9.26, 20.569], [6.741, 4.994, 24.227], [0.747, 6.5, 12.827], [4.992, 8.946, 24.592], [7.115, 10.377, 18.604], [4.992, 7.578, 23.122], [5.114, 2.64, 20.867], [3.236, 3.744, 22.642], [6.74, 6.462, 22.833], [10.244, 3.744, 22.645], [10.24, 4.993, 24.23], [3.238, 1.215, 22.836], [8.648, 1.23, 19.342], [4.988, 3.697, 24.592], [1.493, 8.943, 24.593], [6.315, 2.25, 16.222], [10.24, 6.463, 22.837], [4.986, 10.283, 20.423], [1.492, 3.696, 24.604], [1.49, 0.886, 24.654], [8.49, 0.889, 24.653], [10.306, 2.66, 19.11], [8.487, 6.141, 24.651], [6.748, 3.742, 22.644], [4.992, 0.887, 24.646], [6.788, 5.381, 18.868], [4.991, 2.328, 23.121], [6.748, 8.991, 22.638], [1.451, 1.271, 19.363], [1.49, 7.578, 23.119], [1.489, 6.14, 24.651], [8.491, 7.58, 23.119], [2.618, 10.451, 16.552], [8.211, 7.133, 17.034], [2.165, 8.605, 16.036], [8.389, 2.564, 20.932], [1.471, 7.878, 20.891], [10.24, 10.24, 24.225], [3.236, 9.138, 20.486], [7.821, 9.842, 15.503], [9.947, 8.009, 18.922], [3.242, 6.464, 22.837], [6.743, 10.243, 24.223], [10.243, 8.992, 22.637], [8.449, 10.346, 20.828], [6.79, 3.961, 20.49], [8.462, 7.791, 20.972], [1.49, 2.331, 23.128], [8.492, 2.332, 23.126], [3.24, 10.239, 24.223], [8.496, 3.698, 24.603], [1.577, 10.378, 20.824], [1.232, 1.251, 17.218], [3.239, 4.992, 24.228], [6.744, 1.214, 22.834], [10.005, 5.269, 18.699], [4.992, 6.14, 24.654], [8.494, 8.946, 24.595], [5.075, 6.568, 19.244], [3.24, 8.991, 22.636], [1.673, 5.072, 20.195], [3.511, 7.785, 18.935], [6.082, 0.51, 14.83], [6.541, 5.656, 15.933], [3.025, 2.266, 13.449], [7.084, 8.301, 11.578], [5.607, 7.928, 16.4], [4.848, 5.106, 20.542], [2.99, 2.668, 18.97], [10.269, 10.161, 14.741], [4.004, 7.853, 14.845], [8.261, 4.036, 16.483], [4.789, 9.544, 13.601], [0.176, 3.356, 16.732], [1.412, 6.834, 18.345], [10.268, 0.086, 19.071], [4.305, 5.24, 17.6], [1.972, 0.651, 14.741], [5.57, 1.8, 13.084], [6.686, 7.901, 19.025], [4.976, 1.374, 18.552]]}, "structure_after_r2SCAN": {"cell_angstrom": [10.5, 10.5, 30.0], "elements": "O Si Si Si O O O Si O O O O O O O Si O O Si Si O O Si O O Si O O Si O Si O Si O Si O O O Si O O O O O Si Si O O O Si O O O O Si O O Si O O O O O Si O Si O Si Si Si O O O O O Hf O Hf O O Hf Hf Hf Hf Hf O O O Hf O O O O Hf O Hf O O O O O O O O O O O O O Hf O Hf Hf O Hf Hf O O O O Hf Hf O O O Hf O O Hf O Hf Hf Hf O O O Hf O O O O Hf O O O Eu Ac Ac O O O O Ac Eu O O Ac Ac O O O O O Ac", "tags": "11101010011010101100010010001110100001111110111101101010100001010011101011112111111121212122222122121222122212212221111121112221112222112212212111111111111111111111", "positions_angstrom": [[6.317, 6.847, 13.757], [6.361, 9.352, 10.607], [3.51, 4.519, 16.109], [6.634, 8.382, 7.604], [8.961, 1.231, 17.073], [3.826, 2.789, 8.919], [8.65, 6.466, 12.601], [9.465, 2.589, 8.371], [0.504, 2.255, 7.908], [10.146, 5.492, 10.596], [4.232, 5.321, 14.863], [0.215, 10.23, 7.865], [2.882, 8.111, 12.51], [9.564, 5.928, 6.184], [6.753, 0.402, 11.016], [0.152, 10.073, 6.23], [4.812, -0.22, 16.246], [6.436, 5.737, 11.386], [8.408, 1.641, 5.935], [4.251, 2.934, 7.379], [5.741, 6.997, 7.605], [0.364, 8.946, 12.872], [5.97, 5.375, 7.526], [7.142, 5.053, 6.463], [1.899, 5.306, 9.175], [5.689, 0.572, 6.197], [8.088, 7.968, 7.06], [10.138, 7.206, 8.494], [0.597, 2.19, 10.725], [1.969, 5.021, 16.32], [5.849, 4.575, 10.468], [8.391, 1.663, 7.569], [2.911, 4.066, 9.732], [6.766, 9.087, 9.046], [2.854, 0.858, 6.242], [1.548, 0.157, 5.57], [4.211, 0.313, 5.527], [1.161, 0.837, 10.069], [9.957, 5.621, 12.224], [9.894, 1.998, 14.576], [6.355, 3.098, 10.897], [9.737, 4.172, 12.943], [4.189, 4.685, 10.54], [4.683, 4.481, 7.08], [7.089, 6.88, 12.364], [3.876, 9.44, 12.167], [4.781, 9.085, 10.836], [9.656, 2.526, 9.998], [3.076, 2.492, 6.317], [9.55, 2.568, 13.137], [3.388, 2.947, 15.712], [6.43, 4.784, 8.962], [1.212, 7.59, 10.541], [9.149, 4.119, 7.975], [0.619, 6.39, 9.615], [2.651, 0.53, 7.852], [8.123, 2.02, 12.592], [9.586, 7.378, 6.961], [9.504, 0.503, 5.536], [8.792, 3.213, 5.536], [6.974, 1.133, 5.346], [3.135, 0.315, 11.95], [6.045, 9.573, 6.691], [6.663, 1.816, 11.837], [5.433, 1.809, 7.233], [8.686, 4.574, 6.481], [0.31, 1.942, 12.272], [1.274, 7.845, 12.183], [7.838, 2.386, 16.957], [1.196, 0.878, 8.486], [1.863, 3.248, 10.708], [10.424, 8.464, 6.064], [7.354, 2.444, 18.581], [1.676, 2.268, 20.892], [3.12, 10.093, 18.53], [8.701, 6.222, 19.064], [10.448, 0.859, 22.663], [3.404, 3.498, 20.413], [5.257, 7.419, 20.849], [8.707, 4.767, 20.577], [7.292, 8.472, 17.029], [10.542, 3.791, 20.344], [10.455, 8.812, 20.414], [6.931, 8.914, 20.427], [6.948, 4.638, 24.052], [0.814, 6.344, 12.774], [5.199, 8.59, 24.416], [7.306, 10.036, 18.493], [5.199, 7.222, 22.946], [5.306, 2.315, 20.721], [3.443, 3.387, 22.466], [6.947, 6.105, 22.657], [10.451, 3.387, 22.469], [10.447, 4.636, 24.054], [3.445, 0.858, 22.66], [8.836, 0.886, 19.226], [5.194, 3.34, 24.416], [1.7, 8.586, 24.418], [6.502, 2.073, 16.12], [10.446, 6.106, 22.661], [5.191, 9.926, 20.309], [1.699, 3.34, 24.428], [1.696, 0.529, 24.478], [8.697, 0.533, 24.477], [10.497, 2.318, 18.99], [8.694, 5.784, 24.475], [6.954, 3.385, 22.468], [5.198, 0.531, 24.47], [6.972, 5.059, 18.691], [5.198, 1.972, 22.945], [6.955, 8.635, 22.462], [1.639, 0.918, 19.227], [1.697, 7.221, 22.943], [1.696, 5.783, 24.475], [8.698, 7.223, 22.944], [2.833, 10.176, 16.433], [8.348, 6.836, 16.889], [2.31, 8.357, 15.987], [8.584, 2.224, 20.8], [1.661, 7.545, 20.728], [10.447, 9.883, 24.049], [3.44, 8.826, 20.345], [7.902, 9.518, 15.415], [10.118, 7.693, 18.757], [3.449, 6.107, 22.661], [6.95, 9.886, 24.048], [10.45, 8.636, 22.462], [8.638, 10.001, 20.7], [6.986, 3.647, 20.335], [8.679, 7.437, 20.817], [1.697, 1.974, 22.952], [8.699, 1.976, 22.95], [3.446, 9.883, 24.047], [8.702, 3.341, 24.427], [1.784, 10.032, 20.684], [1.321, 0.832, 17.087], [3.446, 4.635, 24.052], [6.951, 0.857, 22.658], [10.226, 4.944, 18.566], [5.199, 5.783, 24.478], [8.701, 8.59, 24.419], [5.273, 6.268, 19.066], [3.447, 8.635, 22.461], [1.862, 4.72, 20.069], [3.723, 7.497, 18.821], [6.232, 0.309, 14.703], [6.715, 5.287, 15.823], [3.07, 2.129, 13.382], [7.156, 8.309, 11.571], [5.696, 7.512, 16.431], [5.022, 4.76, 20.313], [3.144, 2.353, 18.802], [10.365, 10.03, 14.949], [4.185, 7.567, 14.742], [8.511, 3.752, 16.44], [4.846, 9.398, 13.485], [0.438, 3.103, 16.679], [1.635, 6.546, 18.196], [10.453, -0.234, 18.994], [4.426, 5.0, 17.419], [2.198, 0.417, 14.668], [5.576, 1.757, 13.023], [6.9, 7.561, 18.91], [5.19, 1.058, 18.464]]}, "run_times": ["melt and quench of 2 cells with the learned potential PET-MAD, 64 runs (164 atoms): 3,180 to 7,196 s each on 4 vCPUs (AMD EPYC).", "r²SCAN relaxation in VASP, 128 runs (164 atoms): 1,221 to 12,076 s each on 16 vCPUs (AMD EPYC, Intel Xeon).", "HSE06 single point in VASP, 4 runs (164 atoms): 1,514 to 2,201 s each on 16 vCPUs (AMD EPYC)."]}